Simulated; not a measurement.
{"formula": "Ba6Y2PtRu3O18", "space_group": "P3m1", "property": "band gap", "method": {"name": "HSE06, without phonons or spin–orbit coupling", "program": "dft", "known_error": "In our one test on a magnet of a 4d or 5d metal HSE06's gap was about 2 eV wider than the measured one, and in 44 magnetic insulators of 3d metals it missed by 0.7 eV on average."}, "notes": ["Whether the gap is direct is judged in the zone of the magnetic cell, which is twice as large as the crystal's primitive cell and folds its bands.", "Spin–orbit coupling, which is left out, may change this gap.", "The remaining notes are on the crystal's structure and ground state.", "The magnetic orders were compared without spin–orbit coupling, which is strong on Ru, and can change which is lowest.", "r²SCAN can choose the wrong magnetic order, or give one to a crystal that really has none."], "caution": "Some of these results are doubtful; see the notes after them.", "structure": {"cell": {"a": 5.902, "c": 14.611}, "sites": [["Ba", "1a", 0, 0, 0], ["Ba", "1a", 0, 0, 0.4937], ["Ba", "1b", "1/3", "2/3", 0.1557], ["Ba", "1b", "1/3", "2/3", 0.8526], ["Ba", "1c", "2/3", "1/3", 0.3418], ["Ba", "1c", "2/3", "1/3", 0.6539], ["Y", "1a", 0, 0, 0.2472], ["Y", "1a", 0, 0, 0.751], ["Pt", "1b", "1/3", "2/3", 0.409], ["Ru", "1b", "1/3", "2/3", 0.5914], ["Ru", "1c", "2/3", "1/3", 0.0846], ["Ru", "1c", "2/3", "1/3", 0.9097], ["O", "3d", 0.1747, 0.8253, 0.3314], ["O", "3d", 0.1758, 0.8242, 0.6611], ["O", "3d", 0.4847, 0.5153, 0.5013], ["O", "3d", 0.5112, 0.4888, 0.9965], ["O", "3d", 0.8245, 0.1755, 0.1562], ["O", "3d", 0.824, 0.176, 0.8362]], "relaxed_in": "r²SCAN", "starting_structure": "a calculated one from the Materials Project"}, "values": {"band_gap_eV": 1.23, "gap_type": "indirect", "least_direct_gap_eV": 1.45, "band_gap_with_spin_orbit_eV": null}, "ground_state": {"method": "r²SCAN", "program": "dft", "energy_above_hull_meV_per_atom": 3, "band_gap_eV": 0.43, "band_gap_with_spin_orbit_eV": 0.42, "magnetic_order": "antiferromagnetic"}, "notes_on_the_results": {"notes": ["HSE06 can hold up moments and open a false gap in a compound of a 4d or 5d metal that is really a metal, as many ruthenates and molybdates are.", "HSE06 with spin–orbit coupling isn't set up here for magnets. The change that the coupling makes in r²SCAN would leave a gap of 1.22 eV, but what it does to this partly filled shell there needn't hold in HSE06."]}, "run_times": {"this_property": ["HSE06 single point with band energies (60 atoms, 6 k-points, bands at 7 k-points, spin-polarised): 3.6 min on 32 vCPUs (AMD EPYC)."]}}